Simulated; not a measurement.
{"formula": "Cs2TlZrOF5", "space_group": "I4mm", "property": "electric field gradients and quadrupole couplings", "method": {"name": "r²SCAN", "program": "dft", "known_error": "In our tests on 74 crystals, 83 quadrupole couplings of various elements lay typically 10% from the measured ones, and within 25% four times in five, though small ones can be far off."}, "notes": ["The gradients are for atoms at rest. Vzz is the tensor's principal value of largest size. A coupling is the size of eQVzz/h, for the isotope's tabulated quadrupole moment Q (Stone, IAEA, INDC(NDS)-0833, 2021). A site's number counts its element's sites in the structure's order.", "Spin–orbit coupling is left out, which can move the gradients at and beside Tl. In our tests it moved some heavy elements' by next to nothing, and Bi's in Bi₂Se₃ by over half.", "We haven't compared a gradient at Tl with measurement, so the known error doesn't cover it.", "The remaining notes are on the crystal's structure and ground state.", "The gap of a halide in r²SCAN is typically 25 to 35% too narrow, by our tests.", "With spin–orbit coupling a gap in r²SCAN is usually too narrow, so it needn't be nearer the real one than the gap without."], "caution": "Some of these results are doubtful; see the notes after them.", "values": {"sites": {"Cs": {"Vzz_1e21_V_per_m2": 3.8, "asymmetry": 0.51, "isotope": "133Cs", "quadrupole_coupling_size_MHz": 0.315, "highest_NQR_line_MHz": 0.066}, "Tl": {"Vzz_1e21_V_per_m2": -22.0, "asymmetry": 0.0}, "Zr": {"Vzz_1e21_V_per_m2": -11.8, "asymmetry": 0.0, "isotope": "91Zr", "quadrupole_coupling_size_MHz": 50.1, "highest_NQR_line_MHz": 15.0}, "O": {"Vzz_1e21_V_per_m2": -2.59, "asymmetry": 0.0, "Vzz_axis": "along c (towards a neighbouring Zr)", "isotope": "17O", "quadrupole_coupling_size_MHz": 1.6, "highest_NQR_line_MHz": 0.481}, "F1": {"Vzz_1e21_V_per_m2": 1.18, "asymmetry": 0.0}, "F2": {"Vzz_1e21_V_per_m2": 2.79, "asymmetry": 0.83}}}, "structure": {"cell": {"a": 6.73, "c": 9.439}, "sites": [["Cs", "4b", 0, 0.5, 0], ["Tl", "2a", 0, 0, 0.231], ["Zr", "2a", 0, 0, 0.7653], ["O", "2a", 0, 0, 0.9657], ["F", "2a", 0, 0, 0.5378], ["F", "8c", 0.2155, 0.2155, 0.7417]], "relaxed_in": "r²SCAN", "starting_structure": "a calculated one from the Materials Project"}, "ground_state": {"method": "r²SCAN", "program": "dft", "energy_above_hull_meV_per_atom": 27, "magnetic_order": "none"}, "notes_on_the_results": {"notes": ["By Löwdin's projections, O's p orbital along the axis of Vzz holds 1.63 electrons, and the two across it 1.64 each on average. These counts move charge from anions to cations, so they compare only between sites with like neighbours, and to about 0.03 electron. In our tests an imbalance of under 0.2 electron followed the gradient poorly.", "Where the asymmetry is near 1, Vzz's sign and axis say little."]}, "run_times": {"this_property": ["r²SCAN single point with electric field gradients (10 atoms, 192 k-points): 12 s on 4 vCPUs (Intel Xeon).", "r²SCAN single point (10 atoms, 192 k-points): 34 s on 4 vCPUs (Intel Xeon).", "Together these used 3.1 vCPU-minutes."]}}